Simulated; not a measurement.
{"formula": "MgCrF6", "space_group": "R-3", "property": "quasiparticle band gap", "method": {"name": "G₀W₀ from r²SCAN, without phonons or spin–orbit coupling, but for the values that name the coupling", "program": "VASP 6.6.1", "known_error": "In our tests on 16 magnetic insulators of 3d metals, G₀W₀ from r²SCAN missed the measured gap, mostly an optical one, by 0.35 eV on average and by 1.1 at worst, and was usually too narrow. Our tests of G₀W₀ on magnets broadened the response by 0.4 eV, and not by 0.1 as here, and didn't use VASP's spectral method."}, "notes": ["The d orbitals of Cr are filled as in the ground state, but neither r²SCAN nor G₀W₀ has a U.", "The least direct gap is taken within one spin.", "Excitations within a partly filled d shell can absorb light far below this gap.", "VASP gives the quasiparticle levels, in the ground state's magnetic order, and our own scripts extrapolate them in k-points and basis and interpolate them between k-points.", "Coordinates of k are in the reciprocal axes of the conventional cell.", "The remaining notes are on the crystal's structure and ground state.", "r²SCAN+U can choose the wrong magnetic order, or give one to a crystal that really has none."], "values": {"band_gap_eV": 3.11, "gap_type": "indirect", "valence_top_at": "zone-boundary point k = (0, 0.5, 1)", "conduction_bottom_at": "Γ", "least_direct_gap_eV": 3.22, "least_direct_gap_at": "zone-boundary point k = (0.5, 0, 0.5)", "numerical_error_eV": 0.09, "band_gap_with_spin_orbit_eV": 3.1, "band_gap_in_r²SCAN_eV": 0.68, "distance_between_the_two_spins'_valence_tops_eV": 2.35, "distance_between_the_two_spins'_conduction_bottoms_eV": 1.46, "quasiparticle_weight_at_valence_top": 0.65, "quasiparticle_weight_at_conduction_bottom": 0.63}, "structure": {"cell": {"a": 5.019, "c": 13.201}, "sites": [["Mg", "3a", 0, 0, 0], ["Cr", "3b", 0, 0, 0.5], ["F", "18f", 0.0164, 0.3967, 0.2468]], "relaxed_in": "r²SCAN+U (U = 1 eV on Cr)", "starting_structure": "a measured one from the Crystallography Open Database"}, "ground_state": {"method": "r²SCAN+U", "program": "our DFT code", "energy_above_hull_meV_per_atom": 0, "band_gap_eV": 1.04, "magnetic_order": "ferromagnetic"}, "notes_on_the_results": {"notes": ["Both edges belong to the majority spin.", "The valence top of the majority spin lies 2.35 eV above the other spin's, and the conduction bottom of the majority spin lies 1.46 eV below the other spin's. The two bottoms lie 1.59 eV apart in r²SCAN+U and 1.49 eV apart in r²SCAN.", "By their charge within the atoms' spheres, the states at the top are 65% Cr d and 28% F p, and those at the bottom 77% Cr d and 15% F p. Those at the other spin's bottom are 82% Cr d and 10% F p. In these runs r²SCAN's own gap is 0.68 eV. The electrons' permittivity ε∞, in the RPA on r²SCAN's orbitals, is 2.6 on the finest mesh, and 2.4 on the one before. The quasiparticles' weights Z are 0.65 at the top and 0.63 at the bottom.", "Convergence: meshes of 8 and 16 k-points, with the screening and the empty bands cut off at 100 eV, put the two edge states 3.19 eV apart. Extrapolating the mesh changes that by +0.02 eV, and extrapolating the basis by −0.10 eV. These steps are numerical, and only their sum is G₀W₀'s gap. The basis's effect was found on a coarse mesh, with cutoffs of up to 400 eV, and carried to these states by a fit on their orbitals. The gap's numerical error is about ±0.09 eV, mostly from the k-mesh. The error of the conduction bottoms' distance is about ±0.14 eV.", "With spin–orbit coupling and the spins along c, the gap is 3.10 eV and the two spins' conduction bottoms lie 1.45 eV apart. The shifts are those of like states in self-consistent r²SCAN+U, at the edges' k-points and others near them in energy. That run has a U of 4 eV, starts from the collinear filling of the d orbitals, and tries no other.", "The main G₀W₀ runs broaden the response by 0.1 eV, on 512 frequencies, and find the self-energy by VASP's spectral method, with their GW step on an unpatched build. Those for the basis's effect, of which only the differences are used, broaden it by 0.4 eV, on 128, with the same method and build. The numerical error has no term for either broadening, which can leave the gap too wide where the starting gap is narrow."]}, "run_times": {"this_property": ["VASP, G₀W₀@r²SCAN quasiparticle energies with ground states in r²SCAN+U and r²SCAN, 5 runs (8 atoms, spin-polarised): from 81 s (4 k-points, 256 bands, 100 eV screening cutoff) to 27 min (4 k-points, 1,776 bands, 400 eV screening cutoff) on 16 vCPUs, summing to 44 min.", "VASP, r²SCAN+U band energies with and without spin–orbit coupling, including ground states in r²SCAN+U and r²SCAN (8 atoms, 4 k-points, spin-polarised): 3.1 min on 16 vCPUs (AMD EPYC).", "Together these used 13 vCPU-hours."]}}